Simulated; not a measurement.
{"formula": "SrHfPt2", "space_group": "P4/mmm", "property": "optical response and colour of a metal", "method": {"name": "r²SCAN", "program": "dft", "known_error": "In our tests on 21 metals, its reflectance near 633 nm missed the measured one by 4 percentage points in the median, but by 19 to 28 in copper, TiN and AuAl₂, and in an earlier test by 38 in VN."}, "notes": ["The spectrum is that of independent particles, without local fields or spin–orbit coupling. The free electrons' damping isn't calculated, but taken as 0.1 eV. The transitions between bands are smeared by 0.1 eV, and their lifetimes, which would smooth peaks and dips, are left out.", "A reflectance is a flat surface's at normal incidence, and the colour is that of its mirror reflection in daylight. They and ε are means over polarisations. The film is free-standing and has that mean ε, and the sunlight is AM1.5G. The sphere is far smaller than the wavelength, and a value for a range is a mean over photon energy.", "The lowest plasmon is taken as the first energy at which ε₁ rises through zero with an ε₂ under 2, or under 5 if that zero is sharp. The strongest peak of energy loss can lie far higher. Over 8 eV ε₁ often grazes zero, so the plasmon can be many eV wide, and another zero could have counted. Its energy hasn't been tested against measurement."], "values": {"unscreened_plasma_energy_of_free_electrons_eV": 4.91, "least_unscreened_plasma_energy_over_polarisations_eV": 3.98, "polarisation_of_plasmon_and_onset": "across c", "lowest_plasmon_eV": 11.62, "interband_onset_eV": null, "reflectance_percent": {"450 nm": 38, "550 nm": 52, "633 nm": 56, "650 nm": 56}, "permittivity_at_633_nm": {"ε1": -1.3, "ε2": 11}, "interband_ε2": {"0.5 eV": 28, "0.75 eV": 47, "1 eV": 40, "1.25 eV": 17, "1.5 eV": 12, "2 eV": 10, "3 eV": 8.6, "5 eV": 9.8}, "plasmonic_quality_−ε1/ε2_at_633_nm": 0.12, "colour_CIELAB": {"L*": 77, "a*": -2, "b*": 13, "C*": 13}, "sunlight_absorbed_by_an_opaque_piece_percent": 42, "daylight_through_a_10_nm_film_percent": 38, "width_of_hyperbolic_range_eV": 0.13, "absorption_of_a_small_sphere_in_water_um2_per_um3": {"400 to 700 nm": 24, "700 to 1350 nm": 6.1}, "mean_interband_ε2_from_800_to_2500_nm": 30}, "structure": {"cell": {"a": 3.387, "c": 7.47}, "sites": [["Sr", "1a", 0, 0, 0], ["Hf", "1b", 0, 0, 0.5], ["Pt", "2h", 0.5, 0.5, 0.3066]], "relaxed_in": "r²SCAN", "starting_structure": "a calculated one from the Alexandria database"}, "ground_state": {"method": "r²SCAN", "program": "dft", "energy_above_hull_meV_per_atom": 59, "magnetic_order": "none"}, "notes_on_the_results": {"notes": ["The free electrons' plasma energy is 4.91 eV (5.3 across c and 4.0 along c). The plasmon is given for light polarised across c, where the crystal conducts best. That polarisation's ε₁ first rises through zero at 2.78 eV, but with an ε₂ of 5.6 that is too damped to count as a plasmon. The lowest zero that is sharp, or has little loss, is the plasmon at 11.62 eV.", "Up to 8 eV, the mean ε₂ of the transitions between bands has local peaks of 51 at 0.8 eV and 12 at 5.6 eV. For light polarised across c, the ε₂ of the transitions between bands is already over 1 at 0.3 eV, the lowest energy that is looked at, so no onset is given. A clear window, in which it stays under 1 just above the plasmon, is looked for only where the plasmon lies under 5 eV.", "At 633 nm, by axis, ε is −8.0 + 10i across c and 12 + 12i along c. Depending on the polarisation, it reflects 63% across c and 41% along c, a contrast of 22 points.", "Between 0.5 and 5 eV, a small sphere of it in water absorbs with its most prominent peak at 3.62 eV, where its cross-section for each volume is 38 μm² per μm³ and ε is −0.62 + 6.7i for the polarisation that absorbs most. The sphere's plasmon needs ε₁ near −3.5 and a small ε₂.", "From 1.55 eV to 1.68 eV the crystal is hyperbolic: ε₁ is negative for one polarisation and positive for another, and in both larger in size than ε₂. The loss matters least at 1.63 eV, where ε is −13 + 12i across c and 9.3 + 8.6i along c. Its lower end is set by the positive ε₁, and just beyond it ε is 7.9 + 8.0i along c. Its upper end is set by the negative ε₁, and just beyond it ε is −12 + 12i across c."]}, "run_times": {"this_property": ["r²SCAN single point with independent-particle optics (4 atoms, 648 k-points, 324-point k-mesh for the optics, 82 bands, k·p interpolation between the k-points): 41 s on 4 vCPUs (AMD EPYC)."]}}